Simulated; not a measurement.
{"formula": "Y12Fe5C15", "space_group": "P-62m", "property": "altermagnetism and spin splitting", "method": {"name": "r²SCAN", "program": "dft", "known_error": "Its classing of a given order agreed with a second analysis for all 137 antiferromagnets in our tests, so it is as sure as the calculated order and structure."}, "notes": ["The remaining notes are on the crystal's structure and ground state.", "r²SCAN can give a metal moments that are too large, or that the real one lacks, and can choose the wrong order."], "caution": "The crystal's structure or ground state is in some doubt; see the notes after the results.", "values": {"is_altermagnet": false, "largest_spin_moment_within_a_sphere_μB": 1.46}, "structure": {"cell": {"a": 10.453, "c": 5.063}, "sites": [["Y", "3f", 0.2098, 0, 0], ["Y", "3f", 0.5678, 0, 0], ["Y", "6k", 0.1851, 0.4546, 0.5], ["Fe", "2c", "1/3", "2/3", 0], ["Fe", "3g", 0.8448, 0, 0.5], ["C", "3g", 0.1993, 0, 0.5], ["C", "3g", 0.5474, 0, 0.5], ["C", "3g", 0.6755, 0, 0.5], ["C", "6j", 0.1938, 0.4757, 0]], "relaxed_in": "r²SCAN", "starting_structure": "a calculated one from the Alexandria database"}, "ground_state": {"method": "r²SCAN", "program": "dft", "energy_above_hull_meV_per_atom": 0, "magnetic_order": "antiferromagnetic"}, "notes_on_the_results": {"notes": ["In the calculated order, spins are opposed in 2/3 of the Fe2–Fe2 pairs at 2.81 Å. An element's sites are numbered as they come in the structure. The real crystal's pattern can be another.", "It isn't an altermagnet, since a translation takes one spin's atoms to the other's, which makes the two spins' bands the same at every k-point. None of the orders that were searched is one.", "The remaining notes are on the crystal's structure and ground state.", "A non-collinear magnetic order, of which none was calculated, is likely to be lower.", "In its magnetic order, a distortion shifts atoms by up to 0.03 Å, which is averaged out in the structure that is given."]}}